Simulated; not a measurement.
{"material": "K(110) on Ni₂Si(100) (Co₂Si structure)", "family": "metal films on silicides and a germanide", "design": {"metal": "K(110)", "substrate": "Ni2Si(100)"}, "interface": "K(110) on Ni₂Si(100) (Co₂Si structure)", "metal_structure": "bcc", "model": "A clean film on a clean face, at 0 K. It is strained to a common cell with at least six of its atoms to a layer, and never to a smaller one or a multiple of that, even where the two lattices match, so it usually meets the face at many different sites. The work of adhesion is the work to part them, or twice the metal's surface energy if that is less. The contact angle follows from it by the Young–Dupré equation.", "method": "r²SCAN+rVV10 with PAW at 450 eV, in the DFT code. The learned potential PET-MAD searched for the face's reconstruction and the film's placing, and DFT relaxed the lowest that it found, with the ceramic's lower half held and the film's outer layers rigid. There is no dipole correction. Each material's crystal and surface energy, and an insulator's band edges, were calculated once beforehand, and aren't among this design's timed runs.", "check_against_measurements": {"summary": "No measurement of wetting was found for these crystals, so the values are unchecked. On insulating oxides and halides, the same method's changes were 0.73 J/m² off, against 0.84 for predicting none.", "properties": {}}, "known_limit": "The work to part is the strained film's, while the metal's surface energy is the unstrained one. The contact angle, the cap on the work of adhesion and any interface energy therefore mix the two, and may be biased where the strain changes the film's area by over 5%, as it does in this cell. The size of that bias wasn't calculated.", "caution": "Some of these results are doubtful; see the notes after them.", "work_of_adhesion_J_per_m2": 0.26, "work_to_part_J_per_m2": 1.21, "work_to_part_before_sides_relax_J_per_m2": 1.32, "work_to_part_by_PET_MAD_J_per_m2": 1.07, "given_back_as_sides_relax_J_per_m2": {"film": 0.1, "ceramic": 0.02}, "contact_angle_degrees": 0, "metal_surface_energy_J_per_m2": 0.13, "ceramic_surface_energy_mean_of_both_faces_J_per_m2": 2.29, "first_layer_above_highest_ceramic_atom_angstrom": 2.05, "first_layer_to_nearest_ceramic_atom": {"K–Ni": {"least_angstrom": 3.13, "mean_angstrom": 3.23, "film_atoms": 6, "film_atoms_near_the_least": 6, "near_means_within_angstrom": 0.35}, "K–Si": {"least_angstrom": 3.18, "mean_angstrom": 3.27, "film_atoms": 6, "film_atoms_near_the_least": 6, "near_means_within_angstrom": 0.35}}, "in_the_top_angstrom_of_a_cell_of_the_bare_face": "2 Ni and 2 Si", "area_angstrom2": 129.2, "film_principal_strains": [0.0677, 0.0148], "angle_as_laid_between_film_shortest_in_plane_bond_and_face_shortest_repeat_degrees": 28.4, "k_mesh": [3, 2, 1], "crystals": ["Ni₂Si is indexed in Pnma, with a = 4.908 Å, b = 3.693 Å, c = 6.997 Å, as DFT relaxed it. It started from the Crystallography Open Database's entry 2310985, which PET-MAD relaxed first."], "structure_relaxed_by_PET_MAD": {"cell_angstrom": [[3.693, 6.997, 0.0], [-14.773, 6.997, 0.0], [0.0, 0.0, 33.752]], "elements": ["Ni", "Ni", "Ni", "Ni", "Ni", "Ni", "Ni", "Ni", "Ni", "Ni", "Si", "Si", "Si", "Si", "Si", "Si", "Si", "Si", "Si", "Si", "Ni", "Ni", "Ni", "Ni", "Ni", "Ni", "Ni", "Ni", "Ni", "Ni", "Ni", "Ni", "Ni", "Ni", "Ni", "Ni", "Ni", "Ni", "Ni", "Ni", "Si", "Si", "Si", "Si", "Si", "Si", "Si", "Si", "Si", "Si", "Ni", "Ni", "Ni", "Ni", "Ni", "Ni", "Ni", "Ni", "Ni", "Ni", "Ni", "Ni", "Ni", "Ni", "Ni", "Ni", "Ni", "Ni", "Ni", "Ni", "Si", "Si", "Si", "Si", "Si", "Si", "Si", "Si", "Si", "Si", "Ni", "Ni", "Ni", "Ni", "Ni", "Ni", "Ni", "Ni", "Ni", "Ni", "Ni", "Ni", "Ni", "Ni", "Ni", "Ni", "Ni", "Ni", "Ni", "Ni", "Si", "Si", "Si", "Si", "Si", "Si", "Si", "Si", "Si", "Si", "Ni", "Ni", "Ni", "Ni", "Ni", "Ni", "Ni", "Ni", "Ni", "Ni", "K", "K", "K", "K", "K", "K", "K", "K", "K", "K", "K", "K", "K", "K", "K", "K", "K", "K", "K", "K", "K", "K", "K", "K"], "positions_angstrom": [[-10.159, 9.152, 5.5], [-6.466, 9.152, 5.5], [-2.773, 9.152, 5.5], [0.921, 2.156, 5.5], [-2.773, 2.156, 5.5], [-13.852, 6.636, 6.156], [-10.159, 6.636, 6.156], [-6.466, 6.636, 6.156], [0.921, 6.636, 6.156], [-2.772, 6.636, 6.156], [-10.159, 11.343, 6.143], [-6.465, 11.343, 6.143], [-6.465, 4.346, 6.143], [0.921, 4.346, 6.143], [-2.772, 4.346, 6.143], [-8.312, 7.923, 6.118], [-4.619, 7.923, 6.118], [-0.926, 7.923, 6.118], [-12.006, 7.923, 6.118], [-0.926, 0.926, 6.118], [-8.312, 10.128, 6.807], [-4.619, 10.128, 6.807], [-4.619, 3.131, 6.807], [-12.005, 10.128, 6.807], [-0.926, 3.131, 6.807], [-8.312, 12.535, 7.31], [-8.312, 5.539, 7.31], [-4.619, 5.539, 7.31], [2.768, 5.539, 7.31], [-0.926, 5.539, 7.31], [-10.158, 8.48, 7.817], [-6.465, 8.48, 7.817], [-2.772, 8.48, 7.817], [-13.851, 8.48, 7.817], [-2.772, 1.484, 7.817], [-10.157, 10.957, 8.434], [-6.464, 10.957, 8.434], [-6.464, 3.96, 8.434], [0.922, 3.96, 8.434], [-2.771, 3.96, 8.434], [-10.159, 13.256, 8.528], [-10.159, 6.26, 8.528], [-6.465, 6.26, 8.528], [0.921, 6.26, 8.528], [-2.772, 6.26, 8.528], [-8.31, 9.693, 9.004], [-4.617, 9.693, 9.004], [-4.617, 2.696, 9.004], [-12.004, 9.693, 9.004], [-0.924, 2.696, 9.004], [-8.312, 7.434, 9.233], [-4.618, 7.434, 9.233], [-0.925, 7.434, 9.233], [-12.005, 7.434, 9.233], [2.768, 7.434, 9.233], [-8.31, 11.942, 9.813], [-8.31, 4.945, 9.813], [-4.616, 4.945, 9.813], [-12.003, 11.942, 9.813], [-0.923, 4.945, 9.813], [-10.163, 8.999, 10.266], [-6.465, 8.997, 10.262], [-2.771, 8.998, 10.261], [0.922, 2.007, 10.266], [-2.767, 2.007, 10.268], [-10.154, 13.537, 10.826], [-10.151, 6.536, 10.815], [-6.463, 6.537, 10.819], [0.922, 6.539, 10.815], [-2.768, 6.541, 10.819], [-10.159, 11.26, 11.028], [-6.46, 11.261, 11.032], [-6.463, 4.264, 11.028], [0.924, 4.264, 11.042], [-2.765, 4.268, 11.038], [-8.307, 7.708, 11.545], [-4.618, 7.712, 11.539], [-0.917, 7.715, 11.546], [-11.997, 7.715, 11.537], [-0.925, 0.724, 11.54], [-8.309, 10.009, 11.64], [-4.616, 10.01, 11.642], [-4.617, 3.015, 11.641], [-12.007, 10.008, 11.673], [-0.919, 3.015, 11.668], [-8.298, 12.485, 12.237], [-8.305, 5.484, 12.246], [-4.614, 5.486, 12.241], [2.762, 5.499, 12.23], [-0.926, 5.492, 12.235], [-10.152, 8.422, 12.76], [-6.463, 8.448, 12.761], [-2.766, 8.438, 12.758], [-13.848, 8.437, 12.765], [-2.766, 1.434, 12.769], [-10.158, 10.832, 13.257], [-6.461, 10.868, 13.275], [-6.459, 3.883, 13.267], [0.934, 3.878, 13.29], [-2.768, 3.846, 13.273], [-10.151, 13.056, 13.806], [-10.155, 6.039, 13.998], [-6.457, 6.067, 14.007], [0.933, 6.064, 13.969], [-2.776, 6.049, 13.906], [-8.31, 9.624, 13.933], [-4.599, 9.63, 13.931], [-4.634, 2.622, 13.931], [-12.018, 9.617, 13.994], [-0.889, 2.628, 13.977], [-8.3, 7.33, 13.954], [-4.624, 7.337, 13.941], [-0.917, 7.33, 13.976], [-11.995, 7.329, 13.954], [2.769, 7.338, 13.977], [-8.343, 11.84, 14.599], [-8.292, 4.842, 14.609], [-4.615, 4.839, 14.597], [-11.955, 11.845, 14.574], [-0.938, 4.848, 14.588], [-13.784, 11.966, 17.078], [-13.918, 16.888, 16.661], [-17.61, 15.073, 16.477], [-21.176, 17.062, 16.677], [-24.796, 15.301, 16.505], [-10.222, 14.489, 16.674], [-11.912, 10.125, 20.783], [-12.569, 14.838, 20.934], [-16.884, 12.574, 20.783], [-17.476, 17.222, 20.691], [-21.82, 14.821, 20.841], [-22.428, 19.502, 20.646], [-14.324, 11.478, 24.503], [-14.939, 16.143, 24.503], [-19.248, 13.81, 24.503], [-19.864, 18.475, 24.503], [-24.172, 16.143, 24.503], [-10.015, 13.81, 24.503], [-11.862, 10.312, 28.252], [-12.477, 14.977, 28.252], [-16.786, 12.644, 28.252], [-17.402, 17.309, 28.252], [-21.71, 14.977, 28.252], [-22.326, 19.641, 28.252]]}, "structure_relaxed_by_DFT": {"cell_angstrom": [[3.693, 6.997, 0.0], [-14.773, 6.997, 0.0], [0.0, 0.0, 33.752]], "elements": ["Ni", "Ni", "Ni", "Ni", "Ni", "Ni", "Ni", "Ni", "Ni", "Ni", "Si", "Si", "Si", "Si", "Si", "Si", "Si", "Si", "Si", "Si", "Ni", "Ni", "Ni", "Ni", "Ni", "Ni", "Ni", "Ni", "Ni", "Ni", "Ni", "Ni", "Ni", "Ni", "Ni", "Ni", "Ni", "Ni", "Ni", "Ni", "Si", "Si", "Si", "Si", "Si", "Si", "Si", "Si", "Si", "Si", "Ni", "Ni", "Ni", "Ni", "Ni", "Ni", "Ni", "Ni", "Ni", "Ni", "Ni", "Ni", "Ni", "Ni", "Ni", "Ni", "Ni", "Ni", "Ni", "Ni", "Si", "Si", "Si", "Si", "Si", "Si", "Si", "Si", "Si", "Si", "Ni", "Ni", "Ni", "Ni", "Ni", "Ni", "Ni", "Ni", "Ni", "Ni", "Ni", "Ni", "Ni", "Ni", "Ni", "Ni", "Ni", "Ni", "Ni", "Ni", "Si", "Si", "Si", "Si", "Si", "Si", "Si", "Si", "Si", "Si", "Ni", "Ni", "Ni", "Ni", "Ni", "Ni", "Ni", "Ni", "Ni", "Ni", "K", "K", "K", "K", "K", "K", "K", "K", "K", "K", "K", "K", "K", "K", "K", "K", "K", "K", "K", "K", "K", "K", "K", "K"], "positions_angstrom": [[-10.159, 9.152, 5.5], [-6.466, 9.152, 5.5], [-2.773, 9.152, 5.5], [0.921, 2.156, 5.5], [-2.773, 2.156, 5.5], [-13.852, 6.636, 6.156], [-10.159, 6.636, 6.156], [-6.466, 6.636, 6.156], [0.921, 6.636, 6.156], [-2.772, 6.636, 6.156], [-10.159, 11.343, 6.143], [-6.465, 11.343, 6.143], [-6.465, 4.346, 6.143], [0.921, 4.346, 6.143], [-2.772, 4.346, 6.143], [-8.312, 7.923, 6.118], [-4.619, 7.923, 6.118], [-0.926, 7.923, 6.118], [-12.006, 7.923, 6.118], [-0.926, 0.926, 6.118], [-8.312, 10.128, 6.807], [-4.619, 10.128, 6.807], [-4.619, 3.131, 6.807], [-12.005, 10.128, 6.807], [-0.926, 3.131, 6.807], [-8.312, 12.535, 7.31], [-8.312, 5.539, 7.31], [-4.619, 5.539, 7.31], [2.768, 5.539, 7.31], [-0.926, 5.539, 7.31], [-10.158, 8.48, 7.817], [-6.465, 8.48, 7.817], [-2.772, 8.48, 7.817], [-13.851, 8.48, 7.817], [-2.772, 1.484, 7.817], [-10.157, 10.957, 8.434], [-6.464, 10.957, 8.434], [-6.464, 3.96, 8.434], [0.922, 3.96, 8.434], [-2.771, 3.96, 8.434], [-10.159, 13.256, 8.528], [-10.159, 6.26, 8.528], [-6.465, 6.26, 8.528], [0.921, 6.26, 8.528], [-2.772, 6.26, 8.528], [-8.31, 9.693, 9.004], [-4.617, 9.693, 9.004], [-4.617, 2.696, 9.004], [-12.004, 9.693, 9.004], [-0.924, 2.696, 9.004], [-8.312, 7.434, 9.233], [-4.618, 7.434, 9.233], [-0.925, 7.434, 9.233], [-12.005, 7.434, 9.233], [2.768, 7.434, 9.233], [-8.31, 11.942, 9.813], [-8.31, 4.945, 9.813], [-4.616, 4.945, 9.813], [-12.003, 11.942, 9.813], [-0.923, 4.945, 9.813], [-10.163, 9.057, 10.273], [-6.46, 9.056, 10.269], [-2.772, 9.058, 10.269], [0.922, 2.067, 10.275], [-2.766, 2.067, 10.274], [-10.161, 13.561, 10.815], [-10.156, 6.564, 10.796], [-6.468, 6.563, 10.805], [0.915, 6.565, 10.796], [-2.773, 6.566, 10.804], [-10.163, 11.302, 11.068], [-6.46, 11.308, 11.075], [-6.467, 4.314, 11.076], [0.92, 4.31, 11.089], [-2.769, 4.312, 11.08], [-8.31, 7.738, 11.527], [-4.626, 7.743, 11.519], [-0.926, 7.746, 11.522], [-12.0, 7.747, 11.514], [-0.935, 0.756, 11.514], [-8.308, 10.043, 11.639], [-4.617, 10.044, 11.655], [-4.623, 3.049, 11.649], [-12.012, 10.038, 11.68], [-0.922, 3.048, 11.679], [-8.299, 12.528, 12.22], [-8.32, 5.527, 12.232], [-4.614, 5.529, 12.227], [2.748, 5.54, 12.218], [-0.927, 5.536, 12.225], [-10.155, 8.419, 12.732], [-6.47, 8.449, 12.74], [-2.774, 8.439, 12.733], [-13.856, 8.435, 12.737], [-2.78, 1.432, 12.738], [-10.165, 10.827, 13.254], [-6.466, 10.881, 13.279], [-6.469, 3.898, 13.274], [0.926, 3.883, 13.299], [-2.776, 3.844, 13.274], [-10.16, 13.062, 13.806], [-10.166, 6.052, 14.052], [-6.462, 6.082, 14.096], [0.922, 6.081, 14.003], [-2.78, 6.05, 13.931], [-8.311, 9.632, 13.909], [-4.604, 9.639, 13.922], [-4.652, 2.631, 13.918], [-12.025, 9.627, 13.981], [-0.895, 2.634, 13.963], [-8.307, 7.339, 13.944], [-4.628, 7.347, 13.924], [-0.93, 7.344, 13.958], [-12.003, 7.343, 13.934], [2.759, 7.351, 13.948], [-8.36, 11.837, 14.576], [-8.305, 4.841, 14.597], [-4.615, 4.834, 14.586], [-11.96, 11.846, 14.559], [-0.948, 4.842, 14.576], [-13.79, 11.931, 17.096], [-13.93, 16.772, 16.613], [-17.643, 15.068, 16.471], [-21.2, 17.118, 16.651], [-24.819, 15.414, 16.461], [-10.225, 14.605, 16.581], [-11.861, 10.144, 20.791], [-12.53, 14.917, 20.832], [-16.846, 12.564, 20.719], [-17.479, 17.239, 20.642], [-21.791, 14.803, 20.734], [-22.488, 19.495, 20.585], [-14.33, 11.478, 24.509], [-14.945, 16.143, 24.509], [-19.254, 13.81, 24.509], [-19.869, 18.475, 24.509], [-24.178, 16.143, 24.509], [-10.021, 13.81, 24.509], [-11.867, 10.312, 28.258], [-12.483, 14.976, 28.258], [-16.792, 12.644, 28.258], [-17.407, 17.309, 28.258], [-21.716, 14.976, 28.258], [-22.331, 19.641, 28.258]]}, "work_of_adhesion_is_capped": "The calculated work to part is larger than the metal's own work of cohesion, so the work of adhesion is the latter. The work to part is the interface's, and a margin of under about 0.1 J/m² doesn't settle which would break first.", "notes_on_the_results": {"warnings": ["The first layer's atoms have moved sideways against one another by 1.4 Å in rms, so that layer has turned or rearranged under the rest of the film, and the results are for that structure. In PET-MAD this placing takes 1.07 J/m² to part, against a median of 1.05 for all 16."]}, "run_times": ["search of a film's placings with PET-MAD (144 atoms): 80 s on 16 vCPUs (AMD EPYC).", "r²SCAN+rVV10 relaxation of a slab, 5 runs (24 to 144 atoms): 16 to 373 s each on 16 vCPUs (AMD EPYC, Intel Xeon)."]}